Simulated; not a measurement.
{"formula": "Y2Fe2C3", "space_group": "C2/m", "property": "relaxed structure and formation energy", "method": {"name": "r²SCAN", "program": "dft", "known_error": "On magnetic metals in our tests, it missed measured formation enthalpies by 0.08 eV per atom and volumes by 2% on average. Its competing phases and elements may have used any of our builds. Put on one zero, their energies agreed within 0.13 meV per atom in nine of ten, but about one magnetic run in fifty ended in another state."}, "notes": ["A learned potential took the relaxation's first steps, and DFT finished it. No distortion of lower symmetry was looked for, except any that an order of spins or orbitals brings, so the crystal may be unstable against one.", "The hull is built from a list of measured and predicted phases of these elements, in the same method. Most of those were relaxed by a learned potential and then loosely by DFT, which in a few left the potential's cell as it was.", "In our tests the cohesive energies of 22 transition metals missed by 0.4 eV per atom on average, and a compound carries its elements' errors in proportion.", "The states at the Fermi level are averaged over about 0.1 eV.", "A label such as C1 counts that element's sites, in the structure's order.", "The formation energy is relative to hcp Y (ferromagnetic in r²SCAN, unlike the real metal; the moments lower that metal by about 40 meV per Y atom), ferromagnetic bcc Fe and graphite.", "r²SCAN puts the magnetic metals Cr, Fe and Co too low in energy beside many of their compounds, so one that has been made can seem unstable, most of all where that element is among its competing phases. In our tests, the formation energies of CoSb, Co₂P, Zr₂Co, HfCo₂, FeGe, FeSi and Cr₃Si lay about 0.1 to 0.2 eV per atom above measured ones, but those of Pt's alloys with Cr or Fe (CrPt₃, FePt, FePt₃ and Fe₃Pt) lay about as far below.", "A non-collinear magnetic order, of which none was calculated, may be lower.", "r²SCAN can give a metal moments that are too large, or that the real one lacks, and can choose the wrong order."], "caution": "Some of these results are doubtful; see the notes after them.", "values": {"formation_energy_eV_per_atom": -0.229, "energy_above_hull_meV_per_atom": 103, "cohesive_energy_eV_per_atom": 6.0, "band_gap_eV": 0.0, "states_at_fermi_level_per_eV_per_atom": 0.4, "unenhanced_sommerfeld_coefficient_mJ_per_K2_per_mol_of_atoms": 0.94, "density_g_per_cm3": 5.86, "volume_Å3_per_atom": 13.17, "magnetic_order": "antiferromagnetic", "kind_of_order_is_decided_in_this_method": true, "net_moment_μB_per_formula_unit": 0.0, "dimensions_of_bonding": 3, "is_polar": false, "nearest_neighbours_Å": {"Fe–C": 1.84, "Y–C": 2.46}, "neighbours": {"Y": "7 C (5 at 2.46 to 2.67 and 2 at 3.13 to 3.34 Å), 5 Fe (1 at 2.89, 2 at 3.01 and 2 at 3.14 Å) and 6 Y at 3.41 to 3.52 Å", "Fe": "4 C (1 at 1.84, 2 at 1.96 and 1 at 1.97 Å), 2 Fe at 2.61 Å and 5 Y (1 at 2.89, 2 at 3.01 and 2 at 3.14 Å)", "C1": "2 Fe at 1.84 Å (180° apart) and 4 Y at 2.46 Å", "C2": "3 Fe (2 at 1.96 and 1 at 1.97 Å) and 4 Y (1 at 2.46, 2 at 2.67 and 1 at 3.13 Å)"}, "lowest_mixture_of_other_formulas": [{"formula": "Y3C4", "space_group": "P4/mnc", "share_of_atoms": 0.4, "formation_energy_eV_per_atom": -0.475, "structure_is_from": "the Materials Project"}, {"formula": "Y4C7", "space_group": "P2_1/c", "share_of_atoms": 0.314, "formation_energy_eV_per_atom": -0.451, "structure_is_from": "the Materials Project"}, {"formula": "Fe", "share_of_atoms": 0.286}], "energy_above_that_mixture_meV_per_atom": 103}, "structure": {"cell": {"a": 10.184, "b": 3.45, "c": 5.452, "beta": 105.65}, "sites": [["Y", "4i", 0.3918, 0, 0.6898], ["Fe", "4i", 0.1562, 0, 0.891], ["C", "2a", 0, 0, 0], ["C", "4i", 0.292, 0, 0.2257]], "relaxed_in": "r²SCAN", "before_relaxation": {"source": "a calculated one, made by putting other elements into a structure from the Materials Project or the Crystallography Open Database and relaxing it with the learned potential PET-OMat", "space_group": "C2/m", "cell": {"a": 9.815, "b": 3.432, "c": 5.556, "beta": 105.51}, "sites": [["Y", "4i", 0.3926, 0, 0.6853], ["Fe", "4i", 0.159, 0, 0.9002], ["C", "2a", 0, 0, 0], ["C", "4i", 0.2945, 0, 0.2287]]}}, "notes_on_the_results": {"notes": ["Through its 7 C, Y shares faces with 1 Y and 3 Fe, edges with 7 Y and 2 Fe, and corners with 8 Y and 6 Fe. Through its 4 C, Fe shares faces with 3 Y, edges with 2 Y and 2 Fe, and corners with 6 Y and 3 Fe (Fe–C–Fe 123 to 180°).", "Another structure of this formula, one from Alexandria in space group C2/m too but with its atoms arranged differently, lies 14 meV per atom above the crystal.", "In its magnetic order, a distortion shifts atoms by up to 0.02 Å, which is averaged out in the structure that is given."]}, "run_times": {"relaxation_and_ground_state": ["r²SCAN single point, 7 runs (7 atoms): from 9 s (560 k-points, light settings) to 17 s (972 k-points) on 4 vCPUs (AMD EPYC), summing to 82 s.", "r²SCAN single point, 39 runs: from 7 s (7 atoms, 560 k-points, spin-polarised, light settings) to 45 s (14 atoms, 512 k-points, spin-polarised) on 16 vCPUs (AMD EPYC), summing to 12 min.", "r²SCAN relaxation, 12 runs: from 8 s (7 atoms, 512 k-points, 5 steps) to 76 s (28 atoms, 112 k-points, spin-polarised, 9 steps) on 16 vCPUs (AMD EPYC), summing to 6.2 min.", "r²SCAN single point with band energies (28 atoms, 256 k-points, bands at 176 k-points, spin-polarised): 90 s on 16 vCPUs (AMD EPYC).", "Together these used 5.3 vCPU-hours."]}}